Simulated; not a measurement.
{"formula": "SrAl2", "space_group": "Fd-3m", "property": "surface energy and work function", "of": {"face": "(1 0 0)", "terminations": ["Sr, with 2 Al at 1.03 Å beneath it as cut", "2 Al, with Sr at 1.03 Å beneath it as cut"]}, "method": {"name": "r²SCAN on a slab", "program": "dft", "known_error": "In our r²SCAN tests, work functions were 0.2 eV too low on average and up to 0.7 (37 faces of 16 crystals), and five elements' mean surface energies within 21% of measurement; compounds' are untested."}, "notes": ["The surface stress is rough: in our test on one face of a metal, it went from 0.8 to 1.9 N/m with the mesh and the thickness.", "The cut breaks 29.3 Sr–Al (3.43 Å), 11.7 Al–Al (2.92 Å) and 5.9 Sr–Sr (3.58 Å) bonds per nm², for the two new faces together.", "The slab's two sides differ, so its energy and stress are their means, and any pair of numbers is in the order of the terminations.", "The slab is bare and stoichiometric. A learned potential (PET-OMat) chose its cut and starting positions, from which r²SCAN relaxed it, with its middle held. A reconstruction may have been missed, and no other thickness was tried.", "The remaining notes are on the crystal's structure and ground state.", "A real form can lie above another if it is made at high pressure or temperature. DFT can also misrank two forms, as r²SCAN puts rutile above anatase, and hcp Co above bcc."], "caution": "The crystal's structure or ground state is in some doubt; see the notes after the results.", "values": {"mean_surface_energy_J_per_m2": 0.92, "work_function_eV": [2.24, 3.51], "mean_tensile_surface_stress_averaged_over_directions_N_per_m": 0.4, "outer_atoms_move_out_from_slab_middle_A": [{"Sr": 0.12}, {"Al": -0.32}]}, "structure": {"origin_choice": 2, "cell": {"a": 8.262}, "sites": [["Sr", "8a", 0.125, 0.125, 0.125], ["Al", "16d", 0.5, 0.5, 0.5]], "relaxed_in": "r²SCAN", "starting_structure": "a calculated one from the Materials Project", "slab": {"atoms": 24, "thickness_A": 16.5, "surface_cell": {"a": 5.84, "b": 5.84, "gamma": 90.0}}}, "ground_state": {"method": "r²SCAN", "program": "dft", "energy_above_hull_meV_per_atom": 16, "magnetic_order": "none"}, "notes_on_the_results": {"notes": ["Another cut of this face gives 0.84 J/m².", "Another cut of this face gives 0.92 J/m².", "The remaining notes are on the crystal's structure and ground state.", "The crystal lies 16 meV per atom above another structure of this formula, one from the Materials Project in space group Imma."]}, "run_times": {"this_property": ["The learned potential PET-OMat, first guess at the structure, which DFT may not use (6 atoms): 11 s on 4 vCPUs (AMD EPYC).", "The learned potential PET-OMat, screening and relaxations of candidate slabs, 4 runs (at most 112 atoms): from 38 s (1 face) to 3.0 min (7 faces) on 16 vCPUs (AMD EPYC), summing to 5.5 min.", "r²SCAN relaxation in a fixed cell, 7 runs (cell with vacuum): from 13 s (18 atoms, 49 k-points, 4 steps) to 63 s (48 atoms, 28 k-points, 5 steps) on 16 vCPUs (AMD EPYC), summing to 4.1 min.", "r²SCAN single point, 10 runs: from 12 s (18 atoms, 100 k-points, cell with vacuum) to 54 s (48 atoms, 50 k-points, cell with vacuum) on 16 vCPUs (AMD EPYC), summing to 5.1 min.", "r²SCAN single point, 3 runs (6 atoms): from 27 s (1,400 k-points) to 47 s (1,610 k-points) on 4 vCPUs (AMD EPYC), summing to 1.7 min.", "Together these used 4.0 vCPU-hours.", "These runs were for 7 cuts of its faces together."]}}